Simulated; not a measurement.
{"formula": "LaAg5Ga2", "space_group": "Immm", "property": "plasma frequency and Fermi velocity", "method": {"name": "r²SCAN", "program": "The DFT code and BoltzTraP2 26.3.1", "known_error": "In our tests on 28 metals, its plasma frequencies missed the measured ones by 13% in the median and were mostly too high, most of all in the magnets Fe and FeSn, at 1.7 and 2.6 times the measured."}, "notes": ["BoltzTraP2 interpolated the bands from 560 irreducible k-points. The sums over the Fermi surface are at 300 K, without spin–orbit coupling. The plasma frequency is Drude's, unscreened. All electrons are taken to have one mean free path λ, which isn't calculated. Correlations that make electrons heavier are left out."], "values": {"plasma_frequency_eV": 4.77, "rms_fermi_velocity_1e5_m_per_s": 6.68, "resistivity_times_mean_free_path_1e-16_ohm_m2": 15.1, "lowest_plasma_frequency_eV": 4.42, "highest_plasma_frequency_eV": 5.39, "resistivity_times_mean_free_path_along_best_axis_1e-16_ohm_m2": 11.7, "resistivity_times_mean_free_path_along_worst_axis_1e-16_ohm_m2": 18.2}, "structure": {"cell": {"a": 4.193, "b": 7.619, "c": 10.054}, "sites": [["La", "2a", 0, 0, 0], ["Ag", "2d", 0.5, 0, 0.5], ["Ag", "8l", 0, 0.1854, 0.3542], ["Ga", "4j", 0.5, 0, 0.2406]], "relaxed_in": "r²SCAN", "starting_structure": "a calculated one from the Alexandria database"}, "ground_state": {"method": "r²SCAN", "program": "dft", "energy_above_hull_meV_per_atom": 98, "magnetic_order": "none"}, "notes_on_the_results": {"notes": ["The plasma frequency is 5.39 eV along a, 4.45 along c and 4.42 along b, with a root mean square of 4.77. On their own k-mesh, these sums have 0.39 states per eV and atom at the Fermi level.", "The resistivity times λ is 11.7 × 10⁻¹⁶ Ω m² along a, 17.2 along c and 18.2 along b, with a harmonic mean of 15.1."]}, "run_times": {"this_property": ["r²SCAN single point with band energies (8 atoms, 288 k-points, bands at 98 k-points): 22 s on 4 vCPUs (AMD EPYC).", "r²SCAN single point with band energies, 4 runs (8 atoms, 288 k-points): from 12 s (bands at 320 k-points) to 26 s (bands at 560 k-points) on 16 vCPUs (AMD EPYC), summing to 69 s.", "BoltzTraP2, band interpolation and Boltzmann transport, 3 runs (8 atoms, 6 bands): from 10 s (98 irreducible k-points) to 14 s (560 irreducible k-points) on 4 vCPUs (AMD EPYC), summing to 36 s.", "Together these used 22 vCPU-minutes."]}}